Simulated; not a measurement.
{"formula": "K2YNb5O15", "space_group": "P4/mbm", "property": "relaxed structure and formation energy", "method": {"name": "r²SCAN", "program": "dft", "known_error": "On oxides and halides in our tests, it missed measured formation enthalpies by 0.07 eV per atom and volumes by 1% on average. Its competing phases and elements may have used any of our builds. Put on one zero, their energies agreed within 0.13 meV per atom in nine of ten, but about one magnetic run in fifty ended in another state."}, "notes": ["A learned potential took the relaxation's first steps, and DFT finished it. No distortion of lower symmetry was looked for, except any that an order of spins or orbitals brings, so the crystal may be unstable against one.", "The hull is built from a list of measured and predicted phases of these elements, in the same method. Most of those were relaxed by a learned potential and then loosely by DFT, which in a few left the potential's cell as it was.", "In our tests the cohesive energies of 22 transition metals missed by 0.4 eV per atom on average, and a compound carries its elements' errors in proportion.", "A label such as Nb1 counts that element's sites, in the structure's order.", "The formation energy is relative to bcc K, hcp Y (ferromagnetic in r²SCAN, unlike the real metal; the moments lower that metal by about 40 meV per Y atom), bcc Nb and O₂ molecules.", "The gap in r²SCAN is typically 20 to 30% too narrow, by our tests."], "structure": {"cell": {"a": 12.556, "c": 3.901}, "sites": [["K", "4g", 0.1703, 0.6703, 0], ["Y", "2a", 0, 0, 0], ["Nb", "2c", 0, 0.5, 0.5], ["Nb", "8j", 0.0764, 0.2124, 0.5], ["O", "2d", 0, 0.5, 0], ["O", "4h", 0.283, 0.783, 0.5], ["O", "8i", 0.0774, 0.1871, 0], ["O", "8j", 0.0017, 0.658, 0.5], ["O", "8j", 0.0592, 0.8688, 0.5]], "relaxed_in": "r²SCAN", "before_relaxation": {"source": "a calculated one from the Materials Cloud three-dimensional crystals database, as copied in the data set Massive Atomic Diversity", "space_group": "P4/mbm", "cell": {"a": 12.53, "c": 3.892}, "sites": [["K", "4g", 0.1699, 0.6699, 0], ["Y", "2a", 0, 0, 0], ["Nb", "2c", 0, 0.5, 0.5], ["Nb", "8j", 0.0768, 0.2118, 0.5], ["O", "2d", 0, 0.5, 0], ["O", "4h", 0.2825, 0.7825, 0.5], ["O", "8i", 0.0784, 0.1856, 0], ["O", "8j", 0.0013, 0.6582, 0.5], ["O", "8j", 0.0588, 0.8689, 0.5]]}}, "values": {"formation_energy_eV_per_atom": -2.964, "energy_above_hull_meV_per_atom": 33, "cohesive_energy_eV_per_atom": 6.47, "band_gap_eV": 2.39, "gap_is_direct": false, "least_direct_gap_eV": 2.71, "density_g_per_cm3": 4.71, "volume_Å3_per_atom": 13.37, "magnetic_order": "none", "dimensions_of_bonding": 3, "is_polar": false, "nearest_neighbours_Å": {"Nb–O": 1.9, "Y–O": 2.54, "K–O": 2.79}, "neighbours": {"K": "9 O at 2.79 to 3.17 Å [4 more O at 3.46 Å]", "Y": "12 O (4 at 2.54 and 8 at 2.66 Å) [YO₁₂ cuboctahedron]", "Nb1 and Nb2": "6 O at 1.90 to 2.04 Å [NbO₆ octahedron, angles 79 to 98°]", "O1": "2 Nb at 1.95 Å (180° apart) and 2 K at 3.02 Å", "O2 and O4": "2 Nb at 1.90 to 1.98 Å (143 to 148° apart) and 2 K at 2.79 to 2.88 Å", "O3": "2 Nb at 1.98 Å (161° apart), 1 Y at 2.54 Å and 1 K at 3.17 Å", "O5": "2 Nb at 1.98 and 2.04 Å (169° apart) and 2 Y at 2.66 Å"}, "shortest_distances_of_other_pairs_Å": {"Y–Nb": 3.44, "K–Nb": 3.6, "Nb–Nb": 3.74, "K–K": 3.9, "Y–Y": 3.9}, "lowest_mixture_of_other_formulas": [{"formula": "KNb5O13", "space_group": "Pbcm", "share_of_atoms": 0.413, "formation_energy_eV_per_atom": -2.877, "structure_is_from": "the Materials Project"}, {"formula": "KNbO3", "space_group": "R3m", "share_of_atoms": 0.326, "formation_energy_eV_per_atom": -2.777, "structure_is_from": "the Materials Project"}, {"formula": "YNbO4", "space_group": "C2/c", "share_of_atoms": 0.261, "formation_energy_eV_per_atom": -3.463, "structure_is_from": "the Materials Project"}], "energy_above_that_mixture_meV_per_atom": 33}, "notes_on_the_results": {"notes": ["Through its 12 O, Y shares faces with 2 Y and 8 Nb. Through its 6 O, Nb1 shares corners with 6 Nb (Nb–O–Nb 148 to 180°). Through its 6 O, Nb2 shares faces with 2 Y, and corners with 6 Nb (Nb–O–Nb 143 to 169°). That count leaves out K.", "Another structure of this formula, one from the Materials Project in space group Cmmm, lies 17 meV per atom below the crystal. That structure has a formation energy of −2.980 eV per atom and 13.4 Å³ per atom, and is listed with 23 atoms in its primitive cell. On its own mesh of k-points, that structure's gap is 2.2 eV in r²SCAN. The Materials Project or the COD lists a sample in that space group.", "No moments survive from a start with parallel spins.", "The band gap is indirect, from a point near k = (0.33, 0.33, 0.5) to a point near k = (0.22, 0.22, 0). The least direct gap lies at a point near k = (0.33, 0.33, 0). Here k is in the reciprocal axes of the conventional cell."]}, "run_times": {"relaxation_and_ground_state": ["The learned potential PET-MAD, first guess at the structure, which DFT may not use (46 atoms): 12 s on 4 vCPUs (Intel Xeon).", "r²SCAN single point (46 atoms, 16 k-points, spin-polarised): 37 s on 4 vCPUs (Intel Xeon).", "r²SCAN single point (46 atoms, 90 k-points): 24 s on 16 vCPUs (Intel Xeon).", "r²SCAN relaxation (46 atoms, 16 k-points, 5 steps): 16 s on 16 vCPUs (Intel Xeon).", "r²SCAN single point with band energies, 3 runs (46 atoms, 16 k-points): from 6 s (bands at 9 k-points) to 50 s (bands at 41 k-points) on 16 vCPUs, summing to 70 s.", "Together these used 33 vCPU-minutes."]}}